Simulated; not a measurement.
{"formula": "Cu2HgSiTe2S2", "space_group": "C2", "property": "point defect", "of": {"defect": "Te vacancy"}, "method": {"name": "HSE06 supercell at one k-point, with the atoms held where r²SCAN left them after a search in PBEsol, and corrected for its size", "program": "VASP 6.6.1, with our DFT code for the band gap and the permittivities, our DFT code for the step to the valence-band top, and pydefect 0.10.1 for the correction", "known_error": "Seven anion vacancies' levels were 0.5 eV from measured ones on average. Any check of this hybrid's levels against measurement, here or in the notes, used r²SCAN's step from the supercell's highest filled level to the valence-band top. None was repeated with the hybrid's own step, which is used here. That step is calculated in our DFT code, and is taken to be the same in VASP."}, "notes": ["Charges from +2 to −2 were calculated, in a supercell of 48 atoms whose images lie 10.8 Å apart. There, at one mean-value k-point, away from Γ, VASP relaxed 14 defect structures with PBEsol, and then, with r²SCAN, the best at each charge that the defect held. A relaxation stops, often at its first step in the second functional, once it is predicted to gain under 4 meV more in the first or 8 meV in the second, and that gain is counted. One that runs out of steps may have up to 50 meV left. The size correction (after Kumagai and Oba) uses a static permittivity of 12.1 to 15.4 by axis, from our DFT code's perturbation theory with r²SCAN. That functional gives this crystal a direct gap of only 0.39 eV, so the permittivity is a rough one, from a coarse k-mesh that avoids the points of high symmetry.", "The remaining notes are on the crystal's structure and ground state.", "r²SCAN puts Cu's and Ag's filled d levels too high, so such a compound's gap is typically 0.6 to 1.1 eV too narrow, and can close."], "caution": "Some of these results are doubtful; see the notes after them.", "values": {"host_band_gap_eV": 1.01, "stable_charges": [0, -1], "transition_levels": [{"charges": "0/-1", "above_valence_band_eV": 0.83, "below_conduction_band_eV": 0.18}]}, "structure": {"cell": {"a": 12.314, "b": 5.816, "c": 5.8, "beta": 116.01}, "sites": [["Cu", "4c", 0.2499, 0, 0.3033], ["Hg", "2a", 0, 0.5007, 0], ["Si", "2b", 0, 0.0482, 0.5], ["Te", "4c", 0.1412, 0.7927, 0.861], ["S", "4c", 0.1261, 0.2376, 0.4032]], "relaxed_in": "r²SCAN", "starting_structure": "a calculated one from the Open Quantum Materials Database"}, "ground_state": {"method": "r²SCAN", "program": "our DFT code", "energy_above_hull_meV_per_atom": 76, "magnetic_order": "none"}, "notes_on_the_results": {"notes": ["VASP then ran HSE06 on four of the defect's structures and on the perfect cell, with the atoms held. Those are the states that were stable in r²SCAN or might become so, and the hybrid hasn't tested any other charge. The valence-band top is the perfect cell's highest level, moved by HSE06's own step from its k-point to the true top, and the gap of 1.0 eV is HSE06's by our DFT code. These values leave out spin–orbit coupling, which narrows the ground state's gap by 0.04 eV. The step from the perfect cell's highest filled level to the valence-band top is 0.31 eV, by two HSE06 runs in our DFT code on r²SCAN's structures: the perfect supercell at its one k-point, and the crystal's own cell on a k-mesh. Having only one k-point shifts that level, usually downwards through the exact exchange, and counting the step from it cancels that error.", "As the Fermi level rises through the gap, the defect's charge goes from 0 to −1. (0/−1) lies 0.83 eV above the valence-band top and 0.18 eV below the conduction-band bottom. No positive state was found to be stable in the gap (though the crossing (+2/0) lies only 0.09 eV inside the valence band).", "Counting from the valence-band top, the study from r²SCAN's energies, in the same gap, has (0/−1) at 0.83 eV.", "At a charge of 0, one Hg atom nearby moves 2.2 Å towards the site, and then has 1 Si at 2.55 Å, 1 Cu at 2.80 Å and 1 Te at 2.99 Å. At a charge of −1, with one unpaired electron and 45% of the atoms' spin on one Si and one Hg, one Hg atom nearby moves 2.6 Å, into the empty site, and then has 1 Si at 2.67 Å and 2 Cu at 2.72 to 2.86 Å.", "At a charge of −1 it has in effect become Hg on Te's site beside a vacancy of Hg. No barrier to that change was calculated, so a plain vacancy may persist, with other levels. Only the nearest neighbours are listed, so longer bonds may be left out."]}, "run_times": {"this_property": ["Our DFT code, r²SCAN single point (8 atoms, 48 k-points): 9 s on 4 vCPUs (AMD EPYC).", "Our DFT code, HSE06 single point with band energies (8 atoms, 75 k-points, bands at 2 k-points): 3.2 min on 16 vCPUs (Intel Xeon).", "Our DFT code, r²SCAN single point with band energies (8 atoms, 5×5×5 k-mesh, bands at 4 k-points): 17 s on 4 vCPUs (AMD EPYC).", "Our DFT code, r²SCAN DFPT permittivity and Born charges with their ground state (8 atoms, 50 k-points): 2.5 min on 16 vCPUs (AMD EPYC).", "Our DFT code, r²SCAN DFPT Γ-point phonons with their ground state (8 atoms, 50 k-points): 13 min on 16 vCPUs (Intel Xeon).", "pydefect, finite-size charge corrections, 17 runs: 2 to 3 s each on 4 vCPUs (AMD EPYC), summing to 43 s.", "Our DFT code, HSE06 single point of the perfect supercell for the step to the valence-band top (48 atoms, 1 k-point): 13 s on 16 vCPUs (Intel Xeon).", "Our DFT code, HSE06 single point with band edges for the step to the valence-band top (8 atoms, 125 k-points): 17 s on 16 vCPUs (Intel Xeon).", "Its runs, timed or not, include those on the perfect crystal, and the semilocal search for the defect's structures."]}}